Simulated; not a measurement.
{"formula": "LaMgRh", "space_group": "Pnma", "property": "surface energy and work function", "of": {"face": "(1 0 0)", "termination": "half a plane of Mg, with half a plane of Mg at 0.08 Å and La at 0.41 Å beneath it as cut"}, "method": {"name": "r²SCAN on a slab", "program": "dft", "known_error": "In our r²SCAN tests, work functions were 0.2 eV too low on average and up to 0.7 (37 faces of 16 crystals), and five elements' mean surface energies within 21% of measurement; compounds' are untested."}, "notes": ["The surface stress is rough: in our test on one face of a metal, it went from 0.8 to 1.9 N/m with the mesh and the thickness.", "The cut isn't flat, but goes round some atoms.", "The slab is bare and stoichiometric. A learned potential (PET-OMat) chose its cut and starting positions, from which r²SCAN relaxed it. A reconstruction may have been missed, and no other thickness was tried."], "values": {"surface_energy_J_per_m2": 0.91, "work_function_eV": 2.8, "tensile_surface_stress_averaged_over_directions_N_per_m": 1.5, "outer_atoms_move_out_from_slab_middle_A": {"Mg": -0.22}}, "structure": {"cell": {"a": 7.669, "b": 4.172, "c": 16.936}, "sites": [["La", "4c", 0.0485, 0.25, 0.2196], ["La", "4c", 0.167, 0.25, 0.4387], ["Mg", "4c", 0.1335, 0.25, 0.6479], ["Mg", "4c", 0.4946, 0.25, 0.5633], ["Rh", "4c", 0.2439, 0.25, 0.0616], ["Rh", "4c", 0.2552, 0.25, 0.8138]], "relaxed_in": "r²SCAN", "starting_structure": "a measured one from the Crystallography Open Database", "slab": {"atoms": 96, "thickness_A": 15.3, "surface_cell": {"a": 4.17, "b": 33.87, "gamma": 90.0}}}, "ground_state": {"method": "r²SCAN", "program": "dft", "energy_above_hull_meV_per_atom": 0, "magnetic_order": "none"}, "notes_on_the_results": {"notes": ["The cut breaks 18.4 La–Mg (3.28 to 3.44 Å), 8.5 La–La (3.90 to 3.97 Å), 8.5 La–Rh (3.18 to 3.25 Å), 8.5 Mg–Rh (2.77 to 2.97 Å) and 1.4 Mg–Mg (3.12 Å) bonds per nm², for the two new faces together.", "Another cut of this face gives 0.91 J/m²."]}, "run_times": {"this_property": ["The learned potential PET-OMat, first guess at the structure, which DFT may not use (24 atoms): 11 s on 4 vCPUs (AMD EPYC).", "The learned potential PET-OMat, screening and relaxations of candidate slabs, 4 runs: from 49 s (at most 112 atoms, 1 face) to 7.7 min (at most 112 atoms, 14 faces) on 16 vCPUs, summing to 11 min.", "r²SCAN relaxation in a fixed cell, 6 runs (cell with vacuum): from 50 s (24 atoms, 45 k-points, 6 steps) to 6.8 min (96 atoms, 18 k-points, 7 steps) on 16 vCPUs, summing to 14 min.", "r²SCAN single point, 10 runs: from 45 s (24 atoms, 104 k-points, cell with vacuum) to 3.7 min (96 atoms, 26 k-points, cell with vacuum) on 16 vCPUs (Intel Xeon), summing to 17 min.", "Together these used 11 vCPU-hours.", "These runs were for 6 cuts of its faces together."]}}